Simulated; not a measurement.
{"formula": "SiO2", "space_group": "P3_221", "property": "point defect", "of": {"defect": "interstitial F"}, "method": {"name": "HSE06 supercell at one k-point, with the atoms relaxed from where r²SCAN left them after a search in PBEsol, and corrected for its size, with r²SCAN's changes of energy in a larger supercell of 162 atoms", "program": "VASP 6.6.1, with our DFT code for the band gap and the permittivities, and pydefect 0.10.1 for the correction", "known_error": "This sort of defect wasn't checked systematically, but donors' levels deeper than 0.1 eV were 0.3 eV from measured ones on average, and anion vacancies' 0.5 eV; those tests had no larger supercell and no relaxation in the hybrid. This method failed a later check on impurities of many sorts, though it would have passed without the cases in Ge. It missed 11 of 52 measured levels, and we allowed at most a fifth. With each missed one put at a band edge, it was off by 17% of the gap on average, and a guess of mid-gap by 24%. That leaves out 54 more, which it hadn't settled or hadn't been run for. Of the 33 in hosts other than Ge it missed 2, and was off by 9%, against that guess's 24%."}, "notes": ["Charges from +1 to −1 were calculated, in a supercell of 72 atoms whose images lie 9.8 Å apart. There, at one mean-value k-point, away from Γ, VASP relaxed 13 defect structures with PBEsol, and then, with r²SCAN, the best at each charge that the defect held. A relaxation stops, often at its first step in the second functional, once it is predicted to gain under 4 meV more in the first or 8 meV in the second, and that gain is counted. One that runs out of steps may have up to 50 meV left. The size correction (after Kumagai and Oba) uses a static permittivity of 4.4 to 4.6 by axis.", "The remaining notes are on the crystal's structure and ground state.", "The gap in r²SCAN is typically 20 to 30% too narrow, by our tests."], "caution": "Some of these results are doubtful; see the notes after them.", "structure": {"cell": {"a": 4.923, "c": 5.418}, "sites": [["Si", "3a", 0.4693, 0, "2/3"], ["O", "6c", 0.1448, 0.7315, 0.5483]], "relaxed_in": "r²SCAN", "starting_structure": "a measured one from the Crystallography Open Database"}, "values": {"host_band_gap_eV": 7.81, "stable_charges": [1, 0, -1], "transition_levels": [{"charges": "+1/0", "above_valence_band_eV": 1.4, "below_conduction_band_eV": 6.41}, {"charges": "0/-1", "above_valence_band_eV": 2.04, "below_conduction_band_eV": 5.77}], "capture_of_a_carrier": {"charge_before": 0, "captures": "electron", "zero_phonon_line_eV": 5.77, "relaxation_energy_eV": 1.94, "mean_phonon_energy_meV": 83, "huang_rhys_factor": null, "classical_barrier_to_nonradiative_capture_eV": 1.9, "emission_peak_if_radiative_eV": 3.84, "emission_width_at_300_K_eV": 0.98}}, "ground_state": {"method": "r²SCAN", "program": "our DFT code", "energy_above_hull_meV_per_atom": 0, "magnetic_order": "none"}, "notes_on_the_results": {"notes": ["VASP then relaxed the perfect cell and three of the defect's structures in HSE06, on the same lattice. The perfect cell's atoms moved by up to 0.02 Å, which gained 0.05 eV, and the defect's structures were given the same moves beforehand. The valence-band top is the perfect cell's highest level, moved by r²SCAN's step from its k-point to the true top. The gap of 7.81 eV is HSE06's by our DFT code on r²SCAN's structure, plus the 0.03 eV by which relaxing widened it at the cell's k-point.", "With r²SCAN, VASP also relaxed the states that are stable or nearly so in a larger supercell, of 162 atoms whose images lie 13.8 Å apart, and corrected them likewise. That changed their energies by −0.06 eV at +1, −0.05 eV at 0 and −0.04 eV at −1. HSE06 wasn't run in that cell, and its energies at those charges are given the same changes.", "As the Fermi level rises through the gap, the defect's charge goes from +1 to 0, then −1. (+1/0) lies 1.40 eV above the valence-band top and 6.41 eV below the conduction-band bottom. (0/−1) lies 2.04 eV above the valence-band top and 5.77 eV below the conduction-band bottom.", "Counting from the valence-band top, the study from r²SCAN's energies, in HSE06's gap of 7.78 eV on r²SCAN's structure, has (+1/0) at 1.27 eV; (0/−1) at 2.15 eV.", "At a charge of −1, it has 1 Si at 1.73 Å. At a charge of 0, with one unpaired electron and 79% of the atoms' spin on one O, it has 1 Si at 1.62 Å, and one O atom has moved 0.7 Å away from it. At a charge of +1, it has 2 Si at 1.68 to 1.81 Å, and one O atom has moved 2.0 Å away from it.", "The defect's own relaxation in HSE06 gained 0.04 eV at +1, 0.21 eV at 0 and 0.01 eV at −1.", "At a charge of 0 the defect can capture an electron from the conduction-band bottom, which frees 5.77 eV. The atoms then move, by 5.6 amu^½ Å in mass-weighted distance, and give 1.94 eV to phonons, so the emission peaks at 3.84 eV. Of that relaxation, 0.29 eV is the correction for the cell's size, mostly for the ions' polarisation beyond it. The motion and its forces are only those within the cell. By the forces that set off that motion, the phonons' mean energy is 83 meV, and so the Huang–Rhys factor is 23. That makes the band 0.95 eV wide at half its height in the cold, and 0.98 eV at 300 K. The two states' parabolas cross 1.9 eV up, which is the classical barrier to capture without light. Any error in HSE06's gap passes into these energies. Stiff modes rule the phonons' mean energy, and far softer ones the atoms' motion, so that Huang–Rhys factor can't be trusted. In our one test, HSE06 put the emission of C in GaN 0.6 eV too low.", "Each charge's spin was chosen at a k-point that splits degenerate levels, and in PBEsol unless another came close there, so a higher one may be the true one. Only its likeliest places were calculated, so a lower one may have been missed. At a charge of +1 it has pushed one O so far that it may have taken that atom's site, and left that atom as the interstitial. The two may then cost less apart. Only the nearest neighbours are listed, so longer bonds may be left out.", "HSE06 often makes so wide a gap too narrow, by a few tenths of an eV or, in the widest, by over 2 eV, so levels may lie further from one edge or both than is given, and one just inside the true gap may be missed.", "The functionals r²SCAN and HSE06 agree that this defect can turn positive (a donor level) or negative (an acceptor level), and that it is stable at a charge of +1, 0 and −1. A level counts here however deep it is, and needn't dope the crystal. Of the levels that can be compared, (+1/0) differs most: r²SCAN and HSE06 put it 16% and 18% of the way up their gaps, and differ by 2% of the gap. These results aren't independent: the hybrid starts from r²SCAN's structures and spins and tries no other charge, and r²SCAN takes HSE06's band edges. The defect wasn't calculated in DD-RSH-CAM.", "Across a series of dopants between the atoms in this crystal, r²SCAN and HSE06 agree on the trend of the levels that both give as values. Among 7 dopants, 26 pairs of those levels have the same charges and lie at least 5% of the gap apart in some functional, and both put 26 of these pairs in the same order. That leaves out any level that one of them doesn't settle, on which they may agree less. On whether a dopant can turn positive, negative, both or neither anywhere in the gap, they agree for 8 of the 8 whose stable charges both give. DD-RSH-CAM has too few of those levels to be compared."]}, "run_times": {"this_property": ["Our DFT code, r²SCAN single point (9 atoms, 5×5×5 k-mesh): 3 s on 4 vCPUs (AMD EPYC).", "Our DFT code, HSE06 single point with band energies (9 atoms, 4×4×4 k-mesh, bands at 3 k-points): 11 s on 16 vCPUs (AMD EPYC).", "Our DFT code, r²SCAN single point with band energies (9 atoms, 180 k-points, bands at 4 k-points): 4 s on 4 vCPUs (AMD EPYC).", "Our DFT code, r²SCAN DFPT Γ-point phonons, permittivity and Born charges with their ground state (9 atoms, 5×5×5 k-mesh, further k-points of its own for the field's response): 11 s on 16 vCPUs (AMD EPYC).", "pydefect, finite-size charge corrections, 19 runs: 2 to 4 s each on 4 vCPUs, summing to 52 s.", "Its runs, timed or not, include those on the perfect crystal, and the semilocal search for the defect's structures."]}}